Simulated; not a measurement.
{"formula": "Sc2Rh6C", "space_group": "Fm-3m", "property": "electric field gradients and quadrupole couplings", "method": {"name": "r²SCAN", "program": "dft", "known_error": "In our tests on 74 crystals, 83 quadrupole couplings of various elements lay typically 10% from the measured ones, and within 25% four times in five, though small ones can be far off."}, "notes": ["The gradients are for atoms at rest. Vzz is the tensor's principal value of largest size."], "structure": {"cell": {"a": 7.936}, "sites": [["Sc", "8c", 0.25, 0.25, 0.25], ["Rh", "24e", 0.2555, 0, 0], ["C", "4a", 0, 0, 0]], "relaxed_in": "r²SCAN", "starting_structure": "a calculated one, made by putting other elements into a structure from the Materials Project or the Crystallography Open Database and relaxing it with the learned potential PET-OMat"}, "values": {"sites": {"Sc": {"Vzz_1e21_V_per_m2": 0.0}, "Rh": {"Vzz_1e21_V_per_m2": -2.11, "asymmetry": 0.0, "Vzz_axis": "along ⟨100⟩ (towards a neighbouring C)"}, "C": {"Vzz_1e21_V_per_m2": 0.0}}}, "ground_state": {"method": "r²SCAN", "program": "dft", "energy_above_hull_meV_per_atom": 0, "magnetic_order": "none"}, "notes_on_the_results": {"notes": ["Among the atoms of Rh, Vzz lies along 3 different directions.", "By Löwdin's projections, Rh's d orbitals hold 8.25 electrons, and dxy + dx²−y² − (dxz + dyz)/2 − dz² is +0.33, with z along the axis of Vzz. These counts move charge from anions to cations, so they compare only between sites with like neighbours, and to about 0.03 electron. A positive imbalance makes Vzz more positive, but uneven p orbitals, which aren't counted, often outweigh it."]}, "run_times": {"this_property": ["r²SCAN single point with electric field gradients, 2 runs (9 atoms): 13 s (12×12×12 k-mesh) and 20 s (15×15×15 k-mesh) on 4 vCPUs (AMD EPYC).", "r²SCAN single point (9 atoms, 9×9×9 k-mesh): 12 s on 4 vCPUs (AMD EPYC).", "Together these used 3.0 vCPU-minutes."]}}